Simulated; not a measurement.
{"formula": "UH12C8O6", "space_group": "P-1", "property": "spin–orbit splittings at the band edges", "method": {"name": "r²SCAN with spin–orbit coupling", "program": "dft", "known_error": "In our tests on 11 semiconductors with no atom heavier than tellurium, r²SCAN's split-off energies were typically 5% under the measured ones (in Carrier and Wei, arXiv:cond-mat/0403409), while its gaps are usually too narrow, and its spin splittings have had only one test against measurement (Sakano et al., arXiv:1205.3005)."}, "notes": ["The bands, and so the gap, were made self-consistent with spin–orbit coupling, with no atom moved.", "The crystal has an inversion, which with time reversal keeps every level twofold, so no band's spins are split.", "Coordinates of k are in the reciprocal axes of the conventional cell.", "The remaining notes are on the crystal's structure and ground state.", "The gap in r²SCAN+rVV10 is typically 20 to 30% too narrow, by our tests.", "With spin–orbit coupling a gap in r²SCAN+rVV10 is usually too narrow, so it needn't be nearer the real one than the gap without."], "structure": {"cell": {"a": 4.365, "b": 5.372, "c": 10.487, "alpha": 80.05, "beta": 80.95, "gamma": 85.37}, "sites": [["U", "1a", 0, 0, 0], ["H", "2i", 0.1954, 0.7815, 0.6845], ["H", "2i", 0.2144, 0.5681, 0.3398], ["H", "2i", 0.213, 0.1805, 0.5163], ["H", "2i", 0.2975, 0.5913, 0.5626], ["H", "2i", 0.3056, -0.0017, 0.3908], ["H", "2i", 0.3145, 0.3812, 0.2198], ["C", "2i", 0.3932, 0.6966, 0.6264], ["C", "2i", 0.4092, 0.096, 0.456], ["C", "2i", 0.416, 0.4822, 0.2838], ["C", "2i", 0.4157, 0.3063, 0.8027], ["O", "2i", 0.0502, 0.738, 0.9161], ["O", "2i", 0.149, 0.2553, 0.7877], ["O", "2i", 0.4654, 0.8295, 0.1016]], "relaxed_in": "r²SCAN+rVV10", "starting_structure": "a measured one from the Crystallography Open Database"}, "values": {"r²SCAN_gap_without_the_coupling_eV": 2.72, "r²SCAN_gap_with_the_coupling_eV": 2.4, "valence_top_at": "zone-boundary point k = (0, 0, 0.5)", "conduction_bottom_at": "zone-boundary point k = (0, 0.5, 0)", "valence_spin_splitting_meV": 0, "valence_spin_splitting_coefficient_α_eV_Å": 0, "conduction_spin_splitting_meV": 0, "conduction_spin_splitting_coefficient_α_eV_Å": 0}, "ground_state": {"method": "r²SCAN+rVV10", "program": "dft", "energy_above_hull_meV_per_atom": 107, "magnetic_order": "none"}, "notes_on_the_results": {"notes": ["Without the coupling, the valence edge at the zone-boundary point k = (0, 0, 0.5) has three levels within 469 meV. With it, the second pair of levels there lies 275 meV lower than the first, and the third 539 meV lower. The closest fit to one threefold level has a split-off energy of 237 meV. That doesn't count as a value, since levels so far apart may be unrelated, and fit by chance.", "Without the coupling, the conduction edge isn't a threefold level that lies clear of the other bands, so it gets no split-off energy.", "The remaining notes are on the crystal's structure and ground state.", "Its volume ends 6% smaller than in the measured structure from which it began. The calculation leaves out thermal and zero-point expansion."]}, "run_times": {"this_property": ["r²SCAN single point, 2 runs (27 atoms): 5 s (48 k-points) and 12 s (180 k-points) on 16 vCPUs (AMD EPYC).", "r²SCAN single point with band energies, 2 runs (27 atoms, 48 k-points): 8 s (bands at 37 k-points) and 14 s (bands at 147 k-points) on 16 vCPUs (AMD EPYC).", "r²SCAN+SOC single point with band energies (27 atoms, 48 k-points, with a search for the band edges over many further k-points): 6.2 min on 16 vCPUs (AMD EPYC).", "Together these used 1.8 vCPU-hours."]}}